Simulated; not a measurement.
{"film": "amorphous In–Ga oxide (In:Ga = 2:1)", "defect": "one added H", "method": "Plane-wave PAW DFT in VASP 6.6.1, with the potentials In_d, Ga_d_GW, Zn, O and H, at 450 eV, in a periodic amorphous cell of about 72 metal atoms, made self-consistent at the one k-point (¼, ¼, ¼). Each run begins with a rough one in PBEsol, which in a charged cell gives a BRMIX warning, as it starts from neutral atoms. Every run is a single point at a structure that r²SCAN relaxed in our DFT code, in a cell that a learned potential had quenched. A defect's structure is a minimum from a search about one site. It needn't be the lowest there, nor its charge the stable one. The cell has one defect for about 100 O, and a uniform background cancels any charge. Its O are matched to the perfect film's by the least movement, which also names any vacant site, and a distance from the defect is from the nearest of that site and its H. r²SCAN and LAK are meta-GGAs, and HSE06 is a screened hybrid. A shift is a core electron's binding energy, as XPS sees it, less its element's mean in the perfect cell. An initial-state shift has no hole, and is that of the depth of r²SCAN's 1s level, for the metals too. A shift with the hole comes from the cost in total energy of taking an electron from one atom's O 1s, In 3d, Ga 2p or Zn 2p shell and out of the cell, while the valence electrons relax, without spin, and the atoms and the other core electrons are held. That cost less the 1s level's depth is set against its mean over eight O, or two atoms of that metal, drawn at random from the perfect cell, and the difference is added to the initial-state shift. A defect's cell is aligned with the perfect one on the levels of the half of the atoms that lie furthest from the defect. The atoms described are any hydroxyl's O, the nearest metal to any H on metal and, where electrons are trapped, the nearby metal or pair of metals whose spheres gain most s electrons in r²SCAN. Beside an H, those must also match the metals that hold the electrons in our DFT code. If that leaves no O or no metal, the most changed one is added, which is that within 4 Å whose 1s level the defect moves most, up or down. In, Ga and Zn count as bonded to O within 2.65, 2.35 and 2.5 Å, and to H within 2.45, 2.2 and 2.25, and H to O within 1.3.", "film's_making": "The film is modelled by 8 cubic, periodic and stoichiometric cells of 180 atoms, with no surface and no hydrogen of their own. A learned potential cooled each from a melt, at 10 K/ps from 1,900 to 700 K, at no pressure. r²SCAN relaxed the cells to zero pressure, though a cube keeps a shear stress of about 1 GPa, and aged them: it put a vacancy (neutral, and +2) or a proton at each O, or a hydride beside each metal atom, relaxed, undid that and relaxed again, and kept any form that was over 0.04 eV lower with no O–O or metal–metal bond. A wider search can still find lower ones. A sputtered or ALD film isn't made so, and its structure may differ.", "known_errors": "An initial-state shift can have the wrong sign beside a defect: in our first 450 or so defects, r²SCAN's hole added 0.4 to 1.0 eV at a hydroxyl, and took 0.3 to 1.0 eV from a metal with trapped electrons, 0.2 ± 0.1 from a hydride's metal and 0.1 ± 0.2 from an O beside a vacancy. Beside a charged defect that was alone, with no free carriers, the shifts would be roughly 0.2 eV higher for each positive charge and lower for each negative one, which can be 100% of them, and that isn't added. The few drawn atoms leave the zero of the shifts with a hole unsure by about 0.04 eV, or 8% of a shift of 0.5 eV. In five defects' cells, a cutoff of 600 eV or four k-points moved r²SCAN's shifts by at most 0.01 eV, or 2% of their mean size. Between gases, such shifts were within about 5% of those of PySCF with all electrons, though each metal had only two or three gases. No larger cell was tried, and no second code has repeated a film.", "lab_check": "Against hydroxyls' measured O 1s shifts in eight crystalline hydroxides and oxyhydroxides, r²SCAN's were 14% (0.16 eV) off on average, mostly too small, which passes our bar of 25%. LAK's and HSE06's were 12% off. In amorphous InGaZnO₄, ZnGa₂O₄ and ZnAl₂O₄, seven separations of O 1s from a metal's line, less the same in that metal's own oxide, were 92% (0.23 eV) off in r²SCAN, which misses that bar, though the sources themselves scatter by 0.1 to 0.3 eV. The shifts of metal–metal bonds in GaSe and InSe had the right sign and were 33% too small, but are too few for a test. No shift at a vacancy or a hydride was checked.", "series": "XPS shifts: added H atoms in amorphous In–Ga oxide (In:Ga = 2:1)", "cell": {"name": "cell 2, site 110", "atoms_with_no_defect": "In48 Ga24 O108", "side_Å": 13.15, "film's_density_g/cm³": 6.44}, "charge": "+1", "hydrogen_is": "a hydroxyl", "atoms_within_4_Å_of_the_defect_or_described_below,_by_their_numbers_in_this_cell,_xyz_in_Å": "H 180: 0.00 0.00 0.00; O 172: 0.83 0.44 0.31; O 110: -1.67 -0.29 -0.78; O 115: 1.35 -1.53 -1.26; O 136: -0.33 -2.17 1.06; In 25: 0.05 1.84 1.68; In 7: 1.86 0.51 -1.69; Ga 67: -1.58 1.32 -1.62; In 29: 1.98 -1.48 0.90; O 144: -0.02 0.75 -2.56; In 26: -0.59 -1.55 -2.19; O 86: -1.74 0.80 1.98; In 36: -2.33 -1.23 0.96; O 102: -2.02 2.44 -0.21; O 138: 1.04 3.43 0.71; O 127: -1.57 -3.06 -1.22; O 164: 3.08 -0.10 2.16; O 119: 0.09 -0.62 3.75; Ga 65: -3.21 1.76 1.20; O 82: 3.81 0.28 -0.79; Ga 56: -0.56 -3.87 0.23", "atoms": [{"line": "O 1s of atom 172", "is": "a hydroxyl's O", "neighbours_(and_how_many_O_each_metal_has)": "In at 2.11 Å (5 O), In at 2.25 Å (5 O), In at 2.31 Å (6 O); H at 0.989 Å", "from_the_defect_Å": 0.99, "in_the_perfect_film": "In at 2.02 Å (6 O), In at 2.07 Å (5 O), In at 2.14 Å (6 O)", "moved_from_there_Å": 0.28, "initial-state_shift_in_r²SCAN_eV": 1.32, "of_which_the_change_from_the_perfect_film_eV": 1.77, "shift_with_the_hole_eV": {"r²SCAN": 1.88, "LAK": 2.02, "HSE06": 1.9}}, {"line": "In 3d of atom 7", "is": "the most changed metal within 4 Å", "neighbours": "O at 2.05, 2.08, 2.15, 2.17 and 2.25 Å; nearest metal Ga at 3.01 Å", "from_the_defect_Å": 2.56, "in_the_perfect_film": "O at 2.06, 2.07, 2.13, 2.16 and 2.26 Å; nearest metal Ga at 3.07 Å", "moved_from_there_Å": 0.15, "initial-state_shift_in_r²SCAN_eV": 0.34, "of_which_the_change_from_the_perfect_film_eV": 0.4, "shift_with_the_hole_eV": {"r²SCAN": 0.33, "LAK": 0.34, "HSE06": 0.36}}], "other_atoms_within_4_Å": {"columns": "the atom (and its neighbours), its distance from the defect in Å, its initial-state shift in r²SCAN, and the change in that from the perfect film, in eV", "rows": ["O 110 (In2Ga) 1.87 -0.17 0.26", "O 115 (In4) 2.40 -0.30 0.28", "O 136 (In3Ga) 2.44 0.14 0.08", "In 25 (5 O, was 6 O) 2.49 0.20 0.34", "Ga 67 (4 O) 2.62 0.37 0.26", "In 29 (6 O) 2.63 0.39 0.36", "O 144 (In3Ga) 2.67 0.20 0.12", "In 26 (6 O) 2.75 -0.45 0.13", "O 86 (In3Ga) 2.76 0.22 0.10", "In 36 (6 O) 2.80 -0.24 0.14", "O 102 (InGa2, was In2Ga2) 3.18 0.49 0.09", "O 138 (In2Ga2) 3.65 0.14 0.05", "O 127 (InGa2) 3.65 -0.68 0.07", "O 164 (In2Ga) 3.77 -0.09 0.28", "O 119 (In3) 3.80 -0.33 0.07", "Ga 65 (5 O) 3.85 0.28 0.02", "O 82 (In2Ga2) 3.90 0.33 0.21", "Ga 56 (5 O) 3.92 -0.30 0.04"]}, "initial-state_shifts_in_r²SCAN_of_the_cell's_107_O_other_than_a_hydroxyl's": {"mean_change_from_the_perfect_film_of_the_11_within_4_Å_eV": 0.15, "greatest_eV": {"here": 0.81, "at_the_same_sites_in_the_perfect_film": 0.73}, "number_over_+0.8_eV": {"here": 2, "at_the_same_sites_in_the_perfect_film": 0}}, "rough_addition_to_the_shifts_beside_the_defect_if_it_were_alone,_with_no_background_or_free_carriers,_as_a_point_charge_in_the_film's_calculated_static_permittivity_eV": 0.17, "mean_seconds_for_one_hole_on_16_vCPUs,_with_the_last_two_starting_from_r²SCAN's_orbitals": {"the start in PBEsol": 257, "r²SCAN": 402, "LAK": 634, "HSE06": 2885}, "run_times": ["r²SCAN ground state, with core levels and field gradients, in VASP, 2 runs (180 to 181 atoms): 810 to 943 s each on 16 vCPUs (AMD EPYC, Intel Xeon).", "single points with a core hole in r²SCAN, then LAK, then HSE06, in VASP, 2 runs (181 atoms): 3,187 to 5,172 s each on 16 vCPUs (AMD EPYC, Intel Xeon).", "LAK ground state, with core levels and field gradients, in VASP (181 atoms): 1,012 s on 16 vCPUs (Intel Xeon).", "HSE06 ground state, with core levels and field gradients, in VASP (181 atoms): 3,018 s on 16 vCPUs (Intel Xeon)."]}